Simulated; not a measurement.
{"formula": "Sr2Co2O5", "space_group": "Cc", "property": "the elastic constants, and the bulk, shear and Young's moduli, in HSE06+D3", "method": {"name": "small strains in HSE06, starting from the crystal as relaxed in HSE06+D3", "program": "dft", "run_in": "HSE06+D3", "as_run": ["The DFT code strained the relaxed crystal in HSE06+D3. Its stresses aren't corrected for its coarse k-mesh, since we make no such correction for a magnetic insulator."], "in_general": "The crystal is relaxed in HSE06, with D3 dispersion if its ground state is in HSE06+D3 or has layers, chains or molecules, and strained slightly along each independent direction, in its magnetic order. Each cell's atoms are relaxed on a coarse k-mesh, and r²SCAN's change of stress on a fine one corrects for that, except in magnetic, correlated or nearly gapless insulators. The moduli are Hill's means at 0 K. The DFT code relaxes the crystal and each strained cell's atoms, and gives the stresses. Our own scripts combine them and fit the constants."}, "notes": ["The DFT code strained the relaxed crystal in HSE06+D3. Its stresses aren't corrected for its coarse k-mesh, since we make no such correction for a magnetic insulator."], "values": {"bulk_modulus_in_HSE06+D3_in_GPa": 123, "shear_modulus_in_HSE06+D3_in_GPa": 57, "Young's_modulus_in_HSE06+D3_in_GPa": 148}, "structure": {"cell": {"a": 16.403, "b": 5.553, "c": 5.416, "beta": 109.13}, "sites": [["Sr", "4a", 0, 0.2373, 0], ["Sr", "4a", 0.2217, 0.2614, 0.2211], ["Co", "4a", 0.1138, 0.251, 0.6178], ["Co", "4a", 0.3604, 0.1898, 0.8294], ["O", "4a", 0.1042, 0.4838, 0.3683], ["O", "4a", 0.1181, 0.0118, 0.8565], ["O", "4a", 0.2506, 0.2937, 0.7657], ["O", "4a", 0.3603, 0.115, 0.4877], ["O", "4a", 0.4681, 0.2974, 0.9865]], "relaxed_in": "HSE06+D3", "starting_structure": "a measured one from the Crystallography Open Database"}, "notes_on_the_results": {"notes": ["Elastic constants in GPa (atoms relaxed under strains of about 1%, x along a and y in the plane of a and b): C₁₁ = 188, C₁₂ = 101, C₁₃ = 83.0, C₂₂ = 188, C₂₃ = 74.6, C₃₃ = 211, C₄₄ = 57.3, C₅₅ = 58.3, C₆₆ = 65.2, C₁₅ = −11.5, C₂₅ = 9.4, C₃₅ = 0.3, C₄₆ = 4.0.", "A polycrystal, by Hill's mean: bulk modulus 123 GPa, shear modulus 56.8 GPa, Young's modulus 148 GPa, Poisson's ratio 0.30."]}, "run_times": {"this_calculation": ["HSE06+D3 relaxation in a fixed cell for the elastic constants, 9 runs (18 atoms, 32 k-points, spin-polarised): from 2.0 min to 4.2 min (both of those: 6 steps) on 16 vCPUs, summing to 29 min."]}}